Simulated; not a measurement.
{"formula": "Mn2ZrS4", "space_group": "P4_122", "property": "lattice thermal conductivity", "of": {"temperature_K": 600}, "method": {"name": "the phonons' Boltzmann equation with three-phonon, four-phonon and isotope scattering but none by spins, and wave-like tunnelling between branches, on forces from r²SCAN", "program": "The DFT code, phono3py 4.13 and FourPhonon 1.3, with our own scripts for the force constants", "known_error": "In our tests near 300 K, some in PBEsol, crystals that were too anharmonic for this method or had imaginary modes came out at 0.3 to 4 times the measured value."}, "notes": ["The crystal is taken as perfectly ordered, and any mixing of its elements on one kind of site, as in a solid solution, would usually lower the conductivity, and greatly if their masses differ widely.", "The forces are those of the ferrimagnetic state that was calculated, at 0 K. Heat that the spins carry is left out, and so is their scattering of phonons. That scattering would lower the lattice's part, above all where the spins are disordered. In our test at 300 K, MnF₂, MnO and MnTe, and NiO and Fe₂O₃ with a U, came out at 0.7 to 1.4 times their measured conductivities, but Cr₂O₃ at 3.4 times.", "An element's sites are numbered in the order in which the structure lists them.", "Wavevectors q are in the reciprocal axes of the conventional cell.", "The remaining notes are on the crystal's structure and ground state.", "r²SCAN can choose the wrong magnetic order, or give one to a crystal that really has none."], "caution": "Some of these results are doubtful; see the notes after them.", "values": {"conductivity_W_per_m_K": null}, "structure": {"cell": {"a": 7.469, "c": 10.508}, "sites": [["Mn", "4a", 0, 0.2458, 0], ["Mn", "4c", 0.2497, 0.2497, 0.375], ["Zr", "4b", 0.5, 0.2336, 0], ["S", "8d", 0.0104, 0.2484, 0.7558], ["S", "8d", 0.2534, 0.4857, 0.9942]], "relaxed_in": "r²SCAN", "starting_structure": "a calculated one from the Alexandria database"}, "ground_state": {"method": "r²SCAN", "program": "dft", "energy_above_hull_meV_per_atom": 21, "magnetic_order": "ferrimagnetic"}, "notes_on_the_results": {"notes": ["The conductivity isn't settled, since at 600 K the calculated widths of its phonons are on average 8.0% of their frequencies, and we trust this perturbation theory only up to 8%. The fitted force constants give no imaginary phonon.", "The solution itself came to 1.58 W/(m K), as a mean over directions. That and the figures below may be far off, and count as no values. In our tests, crystals that were too anharmonic mostly came out at 0.4 to 0.9 times their measured conductivities, but CuI at 4 times. The force constants were fitted to the forces in 50 randomly displaced supercells, with Born charges found by perturbation theory with PBEsol+U, on the crystal as relaxed in that, with a U of 3.9 eV on Mn.", "By direction, the solution came to 1.53 W/(m K) in the plane of a and b, and 1.67 along c.", "The heat capacity is 1.93 MJ/(m³ K). In displacements as large as classical thermal motion's, the cubic forces are 30% of the harmonic ones. The strongest bonds set that figure, which says little of a loosely held atom. Over all the modes, most of which carry little heat, the phonons' widths are on average 8.0% of their frequencies. Four-phonon collisions make 14% of the scattering of those that carry the heat.", "Half of the heat is carried by phonons below 35 cm⁻¹, and nine tenths below 63, in a spectrum that reaches 376. Half is carried by free paths of over 43 nm, in modes that hold 0.25% of the heat capacity. Half is carried by phonons that are faster than 2.7 km/s, and half by those that live longer than 11 ps. These medians follow whichever modes still carry the heat, so more scattering can raise them.", "By frequency, in steps of 20 cm⁻¹ from zero, the shares of the heat are 18, 40, 31, 3, 2 and 2%, with 4% above 120. By branch, counted from the lowest at each wavevector, the first 6 carry 22, 36, 29, 3, 1 and 0%, and the other 78 together 9%.", "These are the 8 modes with the largest shares of the heat on this mesh of 245 wavevectors, each with its number of equivalent wavevectors, its frequency, speed and lifetime, and their joint share: branch 3 at q = (1/7, 0, 1/5), ×8, 49 cm⁻¹, 5.2 km/s, 11 ps, 9.4%; branch 3 at q = (1/7, 0, 0), ×4, 34 cm⁻¹, 5.1 km/s, 19 ps, 9.1%; branch 2 at q = (1/7, 0, 0), ×4, 19 cm⁻¹, 2.9 km/s, 44 ps, 6.8%; branch 2 at q = (1/7, 1/7, 1/5), ×8, 32 cm⁻¹, 2.8 km/s, 21 ps, 4.5%; branch 2 at q = (0, 0, 1/5), ×2, 19 cm⁻¹, 2.9 km/s, 51 ps, 3.7%; branch 1 at q = (0, 0, 1/5), ×2, 19 cm⁻¹, 2.9 km/s, 45 ps, 3.5%; branch 3 at q = (0, 0, 1/5), ×2, 31 cm⁻¹, 4.8 km/s, 16 ps, 3.3%; branch 2 at q = (1/7, 0, 1/5), ×8, 23 cm⁻¹, 2.5 km/s, 17 ps, 3.3%. The modes nearest Γ also stand for the longer waves that the mesh misses, so their shares, and those of the lowest frequencies, depend on the mesh.", "It would be 13% higher without four-phonon scattering, the same with one isotope of each element, and the same by relaxation times. Tunnelling between modes gives 25% of it, or 0.39 W/(m K), which is left out of the shares of the heat above. Our own correction for the longest sound waves, which phono3py's mesh samples poorly, gives 16% of the conductivity. In grains of 100 nm, whose walls scatter every phonon, it is 1.17 W/(m K), or 74% as much. That includes 0.39 W/(m K) of tunnelling, which was calculated again with the walls' scattering added to the modes' widths. Of the heat in those grains, tunnelling aside, half is carried below 40 cm⁻¹ and nine tenths below 98, and the lowest three branches carry 81%. With tunnelling, the conductivity within such a grain is 1.14 W/(m K) along a, 1.14 along b and 1.23 along c. Tunnelling isn't calculated again for the mean values without four-phonon scattering and with one isotope of each element, but is held at 0.39 W/(m K).", "By the fitted force constants, the lowest optical mode at Γ is 60 cm⁻¹, with 59% of its kinetic energy on Zr, 24% on S (12% on S2 and 12% on S1) and 17% on Mn (13% on Mn1); and the lowest mode of the waves that double the cell, at X, is 43 cm⁻¹, moving the atoms mostly perpendicular to c, with 42% of its kinetic energy on Zr, 34% on S (19% on S2 and 14% on S1) and 25% on Mn (14% on Mn2 and 10% on Mn1). A mode can be low because its atoms are heavy, so these shares needn't show which atom is held most loosely.", "At 600 K its phonons are strongly damped. Heat then also shifts their frequencies, which is left out, and can change the value by a third or more.", "A separate calculation of its harmonic spectrum, by frozen waves, found no imaginary mode at its own wavevectors.", "The remaining notes are on the crystal's structure and ground state.", "Without a U, the gap in r²SCAN of a compound with moments on an open d shell can be several times too narrow."]}, "run_times": {"this_property": ["Drawing of randomly displaced supercells: 2 s on 4 vCPUs (Intel Xeon).", "r²SCAN single point, 54 runs (spin-polarised): from 69 s (84 atoms, 12 k-points) to 4.7 min (140 atoms, 18 k-points) on 16 vCPUs, summing to 2.4 h.", "PBEsol+U single point, 3 runs (28 atoms, spin-polarised): from 23 s (3×3×3 k-mesh) to 74 s (64 k-points) on 4 vCPUs, summing to 2.1 min.", "PBEsol+U search for the lowest filling of the orbitals (28 atoms, 4 k-points, spin-polarised, light settings): 23 s on 4 vCPUs (Intel Xeon).", "PBEsol+U relaxation (28 atoms, 36 k-points, spin-polarised, 5 steps): 28 s on 16 vCPUs (AMD EPYC).", "PBEsol+U single point with band energies, 2 runs (28 atoms, 64 k-points, spin-polarised): 27 s (bands at 5 k-points) and 59 s (bands at 64 k-points) on 16 vCPUs (AMD EPYC).", "PBEsol+U DFPT permittivity and Born charges with their ground state (28 atoms, 64 k-points, further k-points of its own for the field's response, spin-polarised): 2.7 min on 16 vCPUs (AMD EPYC).", "phono3py and FourPhonon, phonon Boltzmann transport with three-phonon scattering and randomly sampled four-phonon processes, after a fit of force constants to given forces (28 atoms, 245 three-phonon q-points): 4.6 min on 16 vCPUs (Intel Xeon).", "Together these used 41 vCPU-hours."]}}